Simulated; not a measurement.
{"material": "SrPt3Al2", "structure_type": "space group P6/mmm", "space_group": "P6/mmm (191)", "method": "Plane-wave PAW DFT, on a perfect, fully ordered crystal. r²SCAN, PBEsol and RPBE each relaxed it at 0 K within its space group, and searched its primitive cell for a lower electronic or magnetic state. Each keeps its own lattice. The main method is r²SCAN, whose lattice and moments any further method takes, with no such search. Spin–orbit coupling is left out unless it's named. The linearised Boltzmann equation was solved with harmonic phonons and their couplings from density-functional perturbation theory. It leaves out thermal expansion, anharmonicity, defects, and scattering by other electrons or by spins. A mean resistivity is that of the mean conductivity. A mean free path is the Fermi surface's ρλ over the resistivity, unless it's weighted by the current.", "lab_check": "This method missed its lab check. At room temperature the main method differed from the measured phonon-limited resistivities of 10 compounds by a factor of 1.6 on average (7 too low). Studies of one compound can differ by 70%. It differed from 16 less certain values, most of which include defects' resistance, by a factor of 1.9 on average (15 too low).", "conventional_cell_by_method": {"r²SCAN": {"a_A": 5.6931, "c_A": 3.8987}, "PBEsol": {"a_A": 5.6411, "c_A": 3.9106}, "RPBE": {"a_A": 5.7738, "c_A": 3.9594}}, "primitive_cell_in_r²SCAN": {"vectors_A": [[5.6931, 0.0, 0.0], [-2.8465, 4.9304, 0.0], [0.0, 0.0, 3.8987]], "fractional_sites": [["Sr", 0.0, 0.0, 0.0], ["Pt", 0.5, 0.0, 0.5], ["Pt", 0.0, 0.5, 0.5], ["Pt", 0.5, 0.5, 0.5], ["Al", 0.3333, 0.6667, 0.0], ["Al", 0.6667, 0.3333, 0.0]]}, "doubts": ["Some of these results are doubtful; see the notes after them."], "by_method": {"PBEsol": {"resistivity_uohm_cm": {"295 K": {"along a": 26.8, "along c": 5.09, "mean": 11.1}, "373 K": {"along a": 34.2, "along c": 6.47, "mean": 14.1}, "673 K": {"along a": 61.2, "along c": 11.7, "mean": 25.4}}, "at_295_K": {"mean_free_path_nm": {"along a": 13.0, "along c": 14.5}, "current_weighted_mean_free_path_nm": {"along a": 15.0, "along c": 15.9}}, "on_the_0_K_Fermi_surface": {"electron_phonon_coupling": 0.281, "transport_coupling": {"along a": 0.277, "along c": 0.35}, "log_mean_phonon_meV": 11.4, "squared_plasma_energy_eV2": {"along a": 10.5, "along c": 69.3}}}, "RPBE": {"resistivity_uohm_cm": {"673 K": {"along a": 67.2, "along c": 13.2, "mean": 28.4}}}}, "no_result_at_295_K": {"r²SCAN": "Its harmonic phonons have imaginary modes, of up to 3.1i meV, beside which the resistivity has no converged value. With any such modes left out, the bulk's mean came to 12.1 µΩ cm at 295 K, which may be far off.", "RPBE": "Its harmonic phonons have imaginary modes, of up to 0.74i meV, beside which the resistivity has no converged value. With any such modes left out, the bulk's mean came to 12.6 µΩ cm at 295 K, which may be far off.", "r²SCAN with spin–orbit coupling": "Its harmonic phonons have imaginary modes, of up to 1.8i meV, beside which the resistivity has no converged value. With any such modes left out, the bulk's mean came to 14.4 µΩ cm at 295 K, which may be far off."}, "no_result_at_373_K": {"r²SCAN": "Its harmonic phonons have imaginary modes, of up to 3.1i meV, beside which the resistivity has no converged value. With any such modes left out, the bulk's mean came to 15.4 µΩ cm at 373 K, which may be far off.", "RPBE": "Its harmonic phonons have imaginary modes, of up to 0.72i meV, beside which the resistivity has no converged value. With any such modes left out, the bulk's mean came to 16 µΩ cm at 373 K, which may be far off.", "r²SCAN with spin–orbit coupling": "Its harmonic phonons have imaginary modes, of up to 1.8i meV, beside which the resistivity has no converged value. With any such modes left out, the bulk's mean came to 18.4 µΩ cm at 373 K, which may be far off."}, "no_result_at_673_K": {"r²SCAN": "Its harmonic phonons have imaginary modes, of up to 3i meV, beside which the resistivity has no converged value. With any such modes left out, the bulk's mean came to 28 µΩ cm at 673 K, which may be far off.", "r²SCAN with spin–orbit coupling": "Its harmonic phonons have imaginary modes, of up to 1.8i meV, beside which the resistivity has no converged value. With any such modes left out, the bulk's mean came to 33.4 µΩ cm at 673 K, which may be far off."}, "mean_resistivity_at_295_K": {"over_copper's_in_the_same_functional": {"PBEsol": 6.83}}, "notes_on_the_results": {"doubts": ["Its lattice has imaginary harmonic phonons at 295 K in r²SCAN, RPBE and r²SCAN with spin–orbit coupling, of up to 3.1i meV. Whether the real crystal keeps this structure wasn't calculated."]}, "run_times": ["r²SCAN relaxation of the crystal, with a search for lower electronic states, in the DFT code (6 atoms): 89 s on 32 vCPUs (Intel Xeon).", "PBEsol relaxation of the crystal, with a search for lower electronic states, in the DFT code (6 atoms): 49 s on 32 vCPUs (AMD EPYC 9755).", "RPBE relaxation of the crystal, with a search for lower electronic states, in the DFT code (6 atoms): 36 s on 32 vCPUs (AMD EPYC).", "r²SCAN phonons and phonon-limited resistivity, in the DFT code, 3 runs (6 atoms): 130 to 452 s each on one H100.", "PBEsol phonons and phonon-limited resistivity, in the DFT code, 2 runs (6 atoms): 112 to 128 s each on one H100.", "RPBE phonons and phonon-limited resistivity, in the DFT code, 2 runs (6 atoms): 116 to 406 s each on one H100.", "r²SCAN with spin–orbit coupling phonons and phonon-limited resistivity, in the DFT code, 2 runs (6 atoms): 410 to 541 s each on one H100."]}